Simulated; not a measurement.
{"formula": "LuAgOTe", "space_group": "P4/nmm", "property": "electric field gradients and quadrupole couplings", "method": {"name": "r²SCAN", "program": "dft", "known_error": "In our tests on 74 crystals, 83 quadrupole couplings of various elements lay typically 10% from the measured ones, and within 25% four times in five, though small ones can be far off."}, "notes": ["The gradients are for atoms at rest. Vzz is the tensor's principal value of largest size. A coupling is the size of eQVzz/h, for the isotope's tabulated quadrupole moment Q (Stone, IAEA, INDC(NDS)-0833, 2021).", "Spin–orbit coupling is left out, which can move the gradients at and beside Lu and Te. In our tests it moved some heavy elements' by next to nothing, and Bi's in Bi₂Se₃ by over half.", "The remaining notes are on the crystal's structure and ground state.", "r²SCAN puts Cu's and Ag's filled d levels too high, so such a compound's gap is typically 0.6 to 1.1 eV too narrow, and can close.", "With spin–orbit coupling a gap in r²SCAN is usually too narrow, so it needn't be nearer the real one than the gap without."], "structure": {"origin_choice": 2, "cell": {"a": 3.974, "c": 10}, "sites": [["Ag", "2a", 0.75, 0.25, 0], ["Lu", "2c", 0.25, 0.25, 0.398], ["O", "2b", 0.75, 0.25, 0.5], ["Te", "2c", 0.25, 0.25, 0.7861]], "relaxed_in": "r²SCAN", "starting_structure": "a calculated one from the Alexandria database"}, "values": {"sites": {"Ag": {"Vzz_1e21_V_per_m2": -1.03, "asymmetry": 0.0}, "Lu": {"Vzz_1e21_V_per_m2": 23.7, "asymmetry": 0.0, "isotope": "175Lu", "quadrupole_coupling_size_MHz": 1998, "highest_NQR_line_MHz": 428}, "O": {"Vzz_1e21_V_per_m2": -0.24, "asymmetry": 0.0, "Vzz_axis": "along c", "isotope": "17O", "quadrupole_coupling_size_MHz": 0.15, "highest_NQR_line_MHz": 0.045}, "Te": {"Vzz_1e21_V_per_m2": 28.8, "asymmetry": 0.0}}}, "ground_state": {"method": "r²SCAN", "program": "dft", "energy_above_hull_meV_per_atom": 64, "magnetic_order": "none"}, "notes_on_the_results": {"notes": ["By Löwdin's projections, O's p orbital along the axis of Vzz holds 1.68 electrons, and the two across it 1.66 each on average. These counts move charge from anions to cations, so they compare only between sites with like neighbours, and to about 0.03 electron. In our tests an imbalance of under 0.2 electron followed the gradient poorly."]}, "run_times": {"this_property": ["r²SCAN single point with electric field gradients (8 atoms, 256 k-points): 17 s on 4 vCPUs (Intel Xeon).", "r²SCAN single point (8 atoms, 256 k-points): 27 s on 4 vCPUs (Intel Xeon).", "Together these used 2.9 vCPU-minutes."]}}